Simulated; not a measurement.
{"guest": "Sc", "face": "PtSi(011)", "about": "Sc in place of Pt, from the face inwards. That bears on whether it gathers at the face of a growing film of PtSi, or is buried in it. The face was cut from the crystal with a = 5.66, b = 3.63, c = 5.97 Å, with Si outermost.", "method": "Plane-wave PAW DFT in VASP 6.6.1, with its usual datasets at 450 eV. rev-vdW-DF2 made the structures, from the proposals of the learned potential PET-MAD. RPBE, BEEF-vdW and r²SCAN+rVV10 are single points on those, with all lengths scaled to each one's own lattice. The face is an ideal one, in a small cell with no other defect, and energies are electronic unless they say otherwise. The slab is Pt32Si32, 11.3 Å thick with its lowest 20 atoms held, in a cell of 0.79 nm² by 24.9 Å. Its k-mesh is 3×3 for structures and 4×4 shifted for energies, which are extrapolated from a Gaussian smearing of 0.2 eV, and have a dipole correction. The slab's runs have no spin, and each state was tested for a magnet from one start in rev-vdW-DF2. As the clean slab relaxed, an atom moved by 0.34 Å from the ideal cut. Against rev-vdW-DF2's, lengths are +0.7% in RPBE, +0.5% in BEEF-vdW, -0.5% in r²SCAN+rVV10. The guest is counted from solid Sc, and the atom that it replaces from solid Pt, which needn't be in equilibrium with this compound.", "search": "One Pt atom was replaced in each of 2 of its planes. At each site, PET-MAD relaxed 32 starts up to 1.5 Å off the site, and DFT the lowest one or two that stayed within 2.4 Å of it and left the other atoms on theirs. Any structure in which whole planes of the film had slid was set aside, even if lower, since these values are for the unfaulted film. The guest may be lower between the atoms, on top of the face, or where a neighbour has filled the site, none of which is sought here, and nor is any barrier.", "known_errors": ["Our check against measurements, mostly quoted ones, had only lone atoms in pure metals, with no halogen and only two on a lattice site. It added the interstitials' zero-point energies. For the deepest H's energy against the enthalpy of solution in the bulk, in 14 cases (H), rev-vdW-DF2 was off by a mean 0.11 eV (24% of their mean size), and by 21% in the changes between them, which met our mark. The first figure is 42% in RPBE, 52% in BEEF-vdW and 23% in r²SCAN+rVV10. For the face's state against the deepest, beside the enthalpy of segregation, in 15 cases (C, S, Si and H), rev-vdW-DF2 was off by a mean 0.29 eV (23% of their mean size), and by 56% in the changes between them, which missed our mark. The first figure is 25% in RPBE, 25% in BEEF-vdW and 30% in r²SCAN+rVV10. Those on a lattice site were off by 0.70 eV (50%) and 0.75 eV (79%), against measurements that we had marked beforehand as weak.", "In random samples, the differences between a case's states and tops moved by a mean 0.01 eV (1% of their mean size) and at most 0.10 eV, in 174 cases, with two more k-points each way in rev-vdW-DF2. Lone atoms' formation energies then moved by a mean 0.01 eV (1% of their mean size) and at most 0.14 eV, in 171 cases. The Bader charges' grid wasn't tested.", "Our DFT code, a second code with its own datasets, differed on the energies between states and tops by a mean 0.02 eV (1% of their mean size) and at most 0.14 eV, in 122 cases, and in r²SCAN+rVV10 by a mean 0.02 eV (1% of their mean size) and at most 0.15 eV, in 122 cases. It didn't repeat the formation energies.", "On lattice sites, a larger slab moved those differences in rev-vdW-DF2 by a mean 0.11 eV (13% of their mean size) and at most 0.53 eV, in 18 cases, and the formation energies by a mean 0.09 eV (5% of their mean size) and at most 0.59 eV, in 20 cases.", "Between the atoms, a larger slab moved those differences in rev-vdW-DF2 by a mean 0.08 eV (4% of their mean size) and at most 0.37 eV, in 9 cases, and the formation energies by a mean 0.05 eV (4% of their mean size) and at most 0.20 eV, in 9 cases.", "With three times the starts, on the same potential, 1 of 119 states and 1 of 15 tops were new or over 0.05 eV lower."], "sites": [{"site_under_the_outermost_atoms_Å": 1.0, "the_guest_lies": "beside or over the vacancy, rather than in it", "formation_energy_eV": {"rev-vdW-DF2": -0.14, "RPBE": 0.1, "BEEF-vdW": -0.04, "r²SCAN+rVV10": -0.14, "range": "0.24 eV, 229% of their mean size", "signs": "differ"}, "energy_over_that_at_4.0_Å_eV": {"rev-vdW-DF2": -0.45, "RPBE": -0.4, "BEEF-vdW": -0.39, "r²SCAN+rVV10": -0.63, "range": "0.24 eV, 51% of their mean size", "signs": "agree"}, "in_rev-vdW-DF2": {"move_off_the_site_Å": 0.85, "height_over_the_clean_face's_outermost_atoms_Å": -0.17, "nearest_neighbours_Å": {"Si": [2.6, 2.69, 2.75, 2.8, 2.98], "Pt": [2.8, 2.91]}, "bader_charge_e": 1.45, "largest_move_of_a_film_atom_Å": 0.29, "it_and_its_neighbours_Å": "Sc 0.00 0.00 -0.17; Si 0.94 -2.43 -0.10; Si -2.56 -0.81 -0.03; Si 2.02 -0.84 -1.83; Si -0.07 2.10 -2.02; Pt 2.12 1.51 -1.19; Pt -2.30 1.46 -1.18; Si -0.38 -1.32 -2.81"}}, {"site_under_the_outermost_atoms_Å": 4.0, "the_guest_lies": "in the site", "formation_energy_eV": {"rev-vdW-DF2": 0.31, "RPBE": 0.5, "BEEF-vdW": 0.35, "r²SCAN+rVV10": 0.49, "range": "0.19 eV, 46% of their mean size", "signs": "agree"}, "in_rev-vdW-DF2": {"move_off_the_site_Å": 0.5, "height_over_the_clean_face's_outermost_atoms_Å": -3.53, "nearest_neighbours_Å": {"Si": [2.59, 2.59, 2.68, 2.74, 2.75, 2.75], "Pt": [2.76, 2.8, 2.83, 3.05]}, "bader_charge_e": 1.39, "largest_move_of_a_film_atom_Å": 0.37, "it_and_its_neighbours_Å": "Sc 0.00 0.00 -3.53; Si 0.14 2.56 -3.18; Si 2.50 -0.54 -3.11; Si 1.16 -1.89 -5.03; Si -0.77 -1.81 -1.62; Si -2.17 -0.50 -5.14; Si 1.09 0.54 -6.00; Pt -1.14 -2.45 -4.10; Pt -0.70 0.56 -0.88; Pt -2.10 1.81 -4.12; Pt 2.33 1.86 -4.16"}}], "run_times": ["rev-vdW-DF2 single points on a crystal at several volumes in VASP, 3 runs (1 to 8 atoms): 353 to 790 s each on 16 vCPUs (AMD EPYC, Intel Xeon).", "RPBE single points on a crystal at several volumes in VASP, 3 runs (1 to 8 atoms): 21 to 208 s each on 16 vCPUs (AMD EPYC).", "BEEF-vdW single points on a crystal at several volumes in VASP, 3 runs (1 to 8 atoms): 467 to 862 s each on 16 vCPUs (AMD EPYC).", "r²SCAN+rVV10 single points on a crystal at several volumes in VASP, 3 runs (1 to 8 atoms): 132 to 845 s each on 16 vCPUs (AMD EPYC).", "a search with the learned potential PET-MAD, 3 runs (64 atoms): 56 to 86 s each on 16 vCPUs (AMD EPYC).", "rev-vdW-DF2 relaxation of a slab in VASP, with the learned potential PET-MAD choosing the steps, 4 runs (64 atoms): 712 to 1,125 s each on 16 vCPUs (AMD EPYC).", "rev-vdW-DF2 single point on a slab in VASP, with Bader's charges by critic2, 3 runs (64 atoms): 338 to 543 s each on 16 vCPUs (AMD EPYC).", "RPBE, BEEF-vdW and r²SCAN+rVV10 single points on a slab in VASP, 3 runs (64 atoms): 1,931 to 3,793 s each on 16 vCPUs (AMD EPYC, Intel Xeon).", "rev-vdW-DF2 test for spin in VASP, 3 runs (64 atoms): 1,245 to 4,819 s each on 16 vCPUs (AMD EPYC)."]}